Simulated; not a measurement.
{"formula": "SnS2", "space_group": "R-3m", "property": "point defect", "of": {"defect": "Nb on Sn's site", "site": ["Sn", "6c", 0, 0, 0.4445]}, "method": {"name": "DD-RSH-CAM supercell at one k-point, with the atoms held where r²SCAN+rVV10 left them after a search in PBEsol, and corrected for its size, with a higher spin's energy counted from its closed shell's by a second code", "program": "VASP 6.6.1, with our DFT code for the band gap and the permittivities, our DFT code for the energy of a higher spin against its closed shell, and pydefect 0.10.1 for the correction", "known_error": "Seventeen donors' levels were 0.19 eV from measured ones on average, but the six deeper than 0.1 eV were 0.4 off and the worst 1.7. None of those checks against measurement had a state whose energy was counted from its closed shell's by a second code, as one is here."}, "notes": ["Charges from +1 to −1 were calculated, in a supercell of 63 atoms whose images lie 9.7 Å apart. There, at one mean-value k-point, away from Γ, VASP relaxed twelve defect structures with PBEsol, and then, with r²SCAN+rVV10, the best at each charge that the defect held. A relaxation stops, often at its first step in the second functional, once it is predicted to gain under 4 meV more in the first or 8 meV in the second, and that gain is counted. One that runs out of steps may have up to 50 meV left. The size correction (after Kumagai and Oba) uses a static permittivity of 5.6 to 16.9 by axis. Of two sites it is on the one that is lowest at a charge of +1, by 0.01 eV in PBEsol. Its other charges were started only there, and on another site its levels may differ.", "Where Nb has a partly filled d or f shell, its levels are less sure, since its structures and spins come from semilocal functionals, and a hybrid too can misplace such a shell.", "The remaining notes are on the crystal's structure and ground state.", "The gap in r²SCAN+rVV10 is typically 20 to 30% too narrow, by our tests."], "values": {"host_band_gap_eV": 2.65, "stable_charges": [1, 0, -1], "transition_levels": [{"charges": "+1/0", "above_valence_band_eV": 1.24, "below_conduction_band_eV": 1.41}, {"charges": "0/-1", "above_valence_band_eV": 2.06, "below_conduction_band_eV": 0.59}]}, "structure": {"cell": {"a": 3.661, "c": 53.699}, "sites": [["Sn", "3a", 0, 0, 0], ["Sn", "6c", 0, 0, 0.4445], ["S", "6c", 0, 0, 0.1385], ["S", "6c", 0, 0, 0.2494], ["S", "6c", 0, 0, 0.3606]], "relaxed_in": "r²SCAN+rVV10", "starting_structure": "a calculated one from the Materials Cloud three-dimensional crystals database, as copied in the data set Massive Atomic Diversity"}, "ground_state": {"method": "r²SCAN+rVV10", "program": "our DFT code", "energy_above_hull_meV_per_atom": 0, "magnetic_order": "none"}, "notes_on_the_results": {"notes": ["VASP then ran DD-RSH-CAM on three of the defect's structures and on the perfect cell, with the atoms held. Those are the states that were stable in r²SCAN or might become so, with any other spin that lay lowest in PBEsol but that neither of the two could hold, and the hybrid hasn't tested any other charge. The valence-band top is the perfect cell's highest level, moved by r²SCAN's step from its k-point to the true top, and the gap of 2.7 eV is DD-RSH-CAM's by our DFT code. These values leave out spin–orbit coupling, which hardly changes the ground state's gap. DD-RSH-CAM's share of exact exchange falls from 100% at short range to 15% at long range, which is the inverse of the crystal's electronic permittivity, and is half way between at 0.4 Å.", "As the Fermi level rises through the gap, the defect's charge goes from +1 to 0, then −1. (+1/0) lies 1.24 eV above the valence-band top and 1.41 eV below the conduction-band bottom. (0/−1) lies 2.06 eV above the valence-band top and 0.59 eV below the conduction-band bottom.", "At a charge of +1, it has 6 S at 2.33 to 2.73 Å, where Sn had 6 S at 2.57 Å, and lies 0.5 Å off the site. At a charge of 0, with one unpaired electron and 66% of the atoms' spin on one Nb, it has 6 S at 2.39 to 2.71 Å, where Sn had 6 S at 2.57 Å, and lies 0.3 Å off the site. At a charge of −1, with two unpaired electrons and 66% of the atoms' spin on one Nb, it has 6 S at 2.51 to 2.55 Å, where Sn had 6 S at 2.57 Å.", "Where a closed shell's last filled and first empty orbitals lay close in energy and were at least partly localised, our DFT code relaxed it in r²SCAN+rVV10 both without spin and as a triplet. For the charge of −1, where they lay 0.19 eV apart, the triplet was then relaxed in VASP too, and there it lies 0.14 eV lower than the closed shell, and so takes its place. So the spin at −1 is unsure in r²SCAN+rVV10. Our DFT code then ran DD-RSH-CAM on both spins, each held at its own structure in r²SCAN+rVV10. The higher spin's energy is VASP's for the closed shell plus our DFT code's difference, and its atoms' spins are our DFT code's, by Hirshfeld's partition. In DD-RSH-CAM the triplet at −1 is 0.44 eV lower than the closed shell, and takes its place. No state with opposed spins and no net moment was sought.", "Each charge's spin was chosen at a k-point that splits degenerate levels, and in PBEsol unless another came close there or a triplet was run as above, so a higher one may be the true one. Only the nearest neighbours are listed, so longer bonds may be left out."]}, "run_times": {"this_property": ["Our DFT code, r²SCAN DFPT permittivity and Born charges with their ground state (9 atoms, 100 k-points, further k-points of its own for the field's response): 49 s on 4 vCPUs (Intel Xeon 6975P-C).", "Our DFT code, RPA@r²SCAN dielectric matrix at one q-point with its ground state (9 atoms, 16 k-points, 867 empty bands, 150 eV screening cutoff): 17 s on 16 vCPUs (AMD EPYC).", "Our DFT code, DD-RSH-CAM single point (9 atoms, 49 k-points): 29 s on 16 vCPUs (AMD EPYC).", "Our DFT code, DD-RSH-CAM's screened stand-in single point with band energies (9 atoms, 49 k-points, bands at 2 k-points): 42 s on 16 vCPUs (AMD EPYC).", "Our DFT code, r²SCAN single point, 2 runs (9 atoms): 4 s (49 k-points) and 8 s (200 k-points) on 4 vCPUs (AMD EPYC).", "Our DFT code, r²SCAN single point with band energies, 3 runs (9 atoms): from 6 s (49 k-points, bands at 28 k-points) to 8 s (49 k-points, bands at 39 k-points) on 4 vCPUs (AMD EPYC), summing to 21 s.", "Our DFT code, HSE06 single point with band energies (9 atoms, 49 k-points, bands at 2 k-points): 26 s on 16 vCPUs (AMD EPYC).", "Our DFT code, r²SCAN DFPT Γ-point phonons, permittivity and Born charges with their ground state (9 atoms, 100 k-points, further k-points of its own for the field's response): 23 s on 16 vCPUs (AMD EPYC).", "pydefect, finite-size charge corrections, 16 runs: 2 to 5 s each on 4 vCPUs, summing to 49 s.", "Our DFT code, r²SCAN+rVV10 relaxation of a supercell's atoms, to compare its spins, 2 runs (63 atoms, 1 k-point): 79 s (5 steps) and 6.2 min (spin-polarised, 9 steps) on 4 vCPUs (Intel Xeon).", "Our DFT code, DD-RSH-CAM single point of a supercell, to compare its spins, 2 runs (63 atoms, 1 k-point): 4.3 min and 9.3 min (spin-polarised) on 4 vCPUs (Intel Xeon).", "Its runs, timed or not, include those on the perfect crystal, and the semilocal search for the defect's structures."]}}